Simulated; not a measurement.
{"formula": "SrSnO3", "space_group": "I4/mcm", "property": "Seebeck coefficient against doping and temperature", "of": {"carriers": "holes"}, "method": {"name": "Boltzmann equation at a constant relaxation time, on r²SCAN's bands with spin–orbit coupling", "program": "The DFT code and BoltzTraP2 26.3.1"}, "notes": ["BoltzTraP2 interpolated the bands from 148 k-points that symmetry leaves distinct, and misses further points near the edges by about 1 meV.", "Each mass is that of one parabolic band with as many holes and the same conductivity or Seebeck coefficient.", "The values without an axis are for grains of all orientations side by side.", "While one sign of carrier conducts, the coefficient depends on how the relaxation time changes with energy, and not on its length. The second set of values has scattering in proportion to the density of states, which in doped crystals missed measurements by more, nearly always falling short, and sometimes had the wrong sign.", "Doping only moves the Fermi level in the static crystal's bands, which is crude at 10²¹ per cm³. Phonon drag and polarons are left out, and whether the crystal can be so doped or so heated isn't calculated.", "The remaining notes are on the crystal's structure and ground state.", "A real form can lie above another if it is made at high pressure or temperature. DFT can also misrank two forms, as r²SCAN puts rutile above anatase, and hcp Co above bcc.", "The gap in r²SCAN is typically 20 to 30% too narrow, by our tests."], "caution": "Some of these results are doubtful; see the notes after them.", "structure": {"cell": {"a": 5.675, "c": 8.225}, "sites": [["Sr", "4b", 0, 0.5, 0.25], ["Sn", "4c", 0, 0, 0], ["O", "4a", 0, 0, 0.25], ["O", "8h", 0.1979, 0.6979, 0]], "relaxed_in": "r²SCAN", "starting_structure": "a calculated one from the Materials Project"}, "values": {"net_doping_per_cm3": [1e+18, 1e+19, 1e+20, 1e+21], "seebeck_coefficient_microvolt_per_K": {"300 K": [743, 544, 346, 154], "600 K": [806, 608, 409, 212], "900 K": [838, 640, 441, 243]}, "seebeck_coefficient_with_scattering_by_density_of_states_microvolt_per_K": {"300 K": [722, 523, 326, 138], "600 K": [785, 587, 388, 191], "900 K": [814, 616, 417, 218]}, "seebeck_coefficient_by_axis_microvolt_per_K": {"a": {"300 K": [744, 546, 348, 156], "600 K": [809, 611, 413, 216], "900 K": [845, 647, 448, 251]}, "c": {"300 K": [742, 543, 345, 152], "600 K": [803, 605, 406, 209], "900 K": [832, 634, 435, 236]}}, "conductivity_over_relaxation_time_1e18_per_ohm_m_s": {"300 K": [0.013, 0.13, 1.3, 13], "600 K": [0.012, 0.12, 1.2, 11], "900 K": [0.01, 0.1, 1.0, 9.9]}, "conductivity_over_relaxation_time_by_axis_1e18_per_ohm_m_s": {"a": {"300 K": [0.0086, 0.086, 0.86, 8.3], "600 K": [0.0079, 0.079, 0.79, 7.7], "900 K": [0.007, 0.07, 0.7, 6.8]}, "c": {"300 K": [0.022, 0.22, 2.2, 21], "600 K": [0.02, 0.2, 2.0, 19], "900 K": [0.017, 0.17, 1.7, 16]}}, "fermi_level_below_the_valence_band_top_eV": {"300 K": [-0.17, -0.11, -0.05, 0.03], "600 K": [-0.38, -0.26, -0.14, -0.01], "900 K": [-0.61, -0.43, -0.25, -0.06]}, "conductivity_mass_in_electron_masses": {"300 K": [2.1, 2.1, 2.1, 2.2], "600 K": [2.4, 2.4, 2.4, 2.5], "900 K": [2.7, 2.7, 2.8, 2.8]}, "seebeck_mass_in_electron_masses": {"300 K": [6.9, 6.9, 6.8, 6.3], "600 K": [5.6, 5.6, 5.6, 5.3], "900 K": [4.8, 4.8, 4.8, 4.6]}, "highest_power_factor_over_relaxation_time_1e10_W_per_m_K2_s": {"300 K": 30, "600 K": 52, "900 K": 58}, "doping_at_that_power_factor_per_cm3": {"300 K": 9e+20, "600 K": 1e+21, "900 K": 1e+21}, "seebeck_coefficient_at_that_power_factor_microvolt_per_K": {"300 K": 163, "600 K": 212, "900 K": 243}, "gap_of_these_bands_eV": 2.56}, "ground_state": {"method": "r²SCAN", "program": "dft", "energy_above_hull_meV_per_atom": 7, "magnetic_order": "none"}, "notes_on_the_results": {"notes": ["The bands have a gap of 2.56 eV, against a gap of 2.55 eV without spin–orbit coupling.", "Within 0.3 eV of their top, the valence bands have maxima at the zone-boundary point k = (0.5, 0.5, 0) (one valley), at the zone-boundary point k = (0, 0, 1) (one valley, 0.01 eV lower) and at Γ (one valley, 0.02 eV lower). Here k is in the reciprocal axes of the conventional cell. Valleys with a barrier of under 15 meV between them count as one.", "The highest power factor is sought among the dopings of 10¹⁷ to 10²¹ per cm³ that give the coefficient the carriers' own sign, and leave the Fermi level within 0.5 eV of the gap. At 600 and 900 K it is still rising at one of those limits.", "The remaining notes are on the crystal's structure and ground state.", "The crystal lies 7 meV per atom above another structure of this formula, a measured one (COD 9014162) in space group Pnma."], "on_the_method": {"known_error": "In our only tests with gaps over 1 eV in r²SCAN, on three oxides and TiCoSb, whose gaps reach 2.2 eV, it fell short of all 14 measured coefficients, typically by a third."}}, "run_times": {"this_property": ["r²SCAN+SOC single point with band energies, 3 runs (10 atoms, 75 k-points): from 6 s (bands at 19 k-points) to 15 s (bands at 121 k-points) on 16 vCPUs (AMD EPYC), summing to 30 s.", "BoltzTraP2, band interpolation and Boltzmann transport (10 atoms, 12 bands, 148 irreducible k-points): 10 s on 4 vCPUs (Intel Xeon).", "BoltzTraP2, band interpolation and search for valleys (10 atoms, 12 bands, 148 irreducible k-points): 3 s on 4 vCPUs (Intel Xeon).", "Together these used 8.9 vCPU-minutes."]}}